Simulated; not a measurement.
{"formula": "YTaC2", "space_group": "Pnma", "property": "plasma frequency and Fermi velocity", "method": {"name": "r²SCAN", "program": "The DFT code and BoltzTraP2 26.3.1", "known_error": "In our tests on 28 metals, its plasma frequencies missed the measured ones by 13% in the median and were mostly too high, most of all in the magnets Fe and FeSn, at 1.7 and 2.6 times the measured."}, "notes": ["BoltzTraP2 interpolated the bands from 180 irreducible k-points. The sums over the Fermi surface are at 300 K, without spin–orbit coupling. The plasma frequency is Drude's, unscreened. All electrons are taken to have one mean free path λ, which isn't calculated. Correlations that make electrons heavier are left out."], "values": {"plasma_frequency_eV": 2.81, "rms_fermi_velocity_1e5_m_per_s": 4.13, "resistivity_times_mean_free_path_1e-16_ohm_m2": 27.5, "lowest_plasma_frequency_eV": 2.3, "highest_plasma_frequency_eV": 3.52, "resistivity_times_mean_free_path_along_best_axis_1e-16_ohm_m2": 19.6, "resistivity_times_mean_free_path_along_worst_axis_1e-16_ohm_m2": 36.4}, "structure": {"cell": {"a": 5.752, "b": 3.5, "c": 11.032}, "sites": [["Y", "4c", 0.0854, 0.25, 0.14], ["Ta", "4c", 0.4045, 0.25, 0.8924], ["C", "4c", 0.1488, 0.25, 0.7523], ["C", "4c", 0.2193, 0.25, 0.4816]], "relaxed_in": "r²SCAN", "starting_structure": "a calculated one from the Alexandria database"}, "ground_state": {"method": "r²SCAN", "program": "dft", "energy_above_hull_meV_per_atom": 33, "magnetic_order": "none"}, "notes_on_the_results": {"notes": ["The plasma frequency is 3.52 eV along a, 2.44 along c and 2.30 along b, with a root mean square of 2.81. On their own k-mesh, these sums have 0.25 states per eV and atom at the Fermi level.", "The resistivity times λ is 19.6 × 10⁻¹⁶ Ω m² along a, 32.9 along c and 36.4 along b, with a harmonic mean of 27.5.", "The remaining notes are on the crystal's structure and ground state.", "The crystal lies 33 meV per atom above another structure of this formula, one from Alexandria in space group R-3m."]}, "run_times": {"this_property": ["r²SCAN single point with band energies, 3 runs (16 atoms, 216 k-points): from 5 s (bands at 70 k-points) to 19 s (bands at 320 k-points) on 16 vCPUs (AMD EPYC), summing to 30 s.", "BoltzTraP2, band interpolation and Boltzmann transport, 2 runs (16 atoms, 4 bands): 4 s (70 irreducible k-points) and 4 s (180 irreducible k-points) on 4 vCPUs (AMD EPYC).", "Together these used 8.5 vCPU-minutes."]}}